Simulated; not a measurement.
{"formula": "Ba2LaNpS6", "space_group": "P2_1/c", "property": "magnetic ordering temperature, exchange couplings and magnons", "method": {"name": "r²SCAN+rVV10 fit to collinear orders' energies, with a classical Monte Carlo", "program": "The DFT code and UppASD 6.0.2", "known_error": "Our tests had too few crystals with such spins to give its error."}, "notes": ["The couplings are from the energies of collinear orders, with the relaxed crystal held. 13 runs were made, in cells of up to 40 atoms. The k-meshes have 16 to 36 points.", "The Curie–Weiss temperature is much rougher than an ordering temperature, and can have the wrong sign where couplings compete.", "With the same couplings, quantum spins S would have mean-field and Curie–Weiss temperatures (S + 1)/S times as large as these classical ones.", "The remaining notes are on the crystal's structure and ground state.", "A partly filled 5f shell has several states in r²SCAN, and a calculation can end in one that is up to 0.1 eV per atom above the lowest, with another gap and another ranking of the magnetic orders.", "The ground state's moments on neptunium are the spins alone, without the orbital moments that spin–orbit coupling brings. The real moments on neptunium, and their order, may be quite different, or they may vanish.", "r²SCAN puts the filled 5f levels of neptunium too high and the empty ones too low, so the real gap may be much wider than r²SCAN's.", "r²SCAN+rVV10 can choose the wrong magnetic order, or give one to a crystal that really has none."], "caution": "Some of these results are doubtful; see the notes after them.", "values": {"neel_temperature_K": null}, "structure": {"cell": {"a": 7.263, "b": 7.569, "c": 12.639, "beta": 124.58}, "sites": [["Ba", "4e", 0.2698, 0.0661, 0.7506], ["La", "2a", 0, 0, 0], ["Np", "2d", 0.5, 0, 0.5], ["S", "4e", 0.1632, 0.0278, 0.2619], ["S", "4e", 0.2584, 0.6886, 0.049], ["S", "4e", 0.3656, 0.2121, 0.0528]], "relaxed_in": "r²SCAN+rVV10", "starting_structure": "a calculated one from the Alexandria database"}, "ground_state": {"method": "r²SCAN+rVV10", "program": "dft", "energy_above_hull_meV_per_atom": 77, "magnetic_order": "antiferromagnetic"}, "notes_on_the_results": {"notes": ["The fit is too poor for any of the figures below to be given as a value. Such a misfit comes from couplings of more than two spins, from orbitals that are filled differently in different orders, or from longer couplings than could be fitted.", "They are fitted to E = −Σ J e·e over pairs of unit vectors, so a positive J favours parallel spins. There are 4 couplings, out to 7.6 Å, which take in those of longer bonds. Of the couplings, 3 are too small to tell from none, and taken as none. The fit misses the energies by 1.1 meV per spin, where those energies span 3.4 meV per spin. The spins are Np 2.0 μB, by the orders' net moments. Spin–orbit coupling is left out, and the functional describes the f moments of Np badly, so what follows may be far from the truth.", "The chief couplings in meV, each with the first atom's number of such neighbours and how their spins lie: Np–Np −0.22 (4 at 7.41 Å, opposed).", "All of one atom's couplings add up to: Np +0.88 meV. In such a sum each counts as positive where it favours this order. In the model, parallel spins lie 0.88 meV per spin above this order, with the structure held.", "In the model this order is stable against every small turn, so no spiral, canting or other order lies lower.", "In a classical Monte Carlo (UppASD) it orders at 1.5 K, against 3.4 K in mean field. In one direction its order has next to no stiffness, since its layers or chains are hardly coupled or since couplings cancel, and a lone layer or chain of such spins never quite orders. So the Monte Carlo's figure is only an estimate: the temperature at which the order spreads across the finite sample that was simulated, or across one of its layers. Whether and where the real crystal orders would depend on its anisotropy and on quantum fluctuations, which are left out. The Curie–Weiss temperature is −3.4 K for these classical spins.", "Magnons, by UppASD's linear spin-wave theory without anisotropy: their band is 0.88 meV wide, and long waves travel at 0.85 km/s in the fastest direction. The long waves' speed in the slowest direction couldn't be settled."]}, "run_times": {"this_property": ["r²SCAN+rVV10 single point, 13 runs (spin-polarised): from 82 s (20 atoms, 36 k-points) to 6.0 min (40 atoms, 16 k-points) on 16 vCPUs (Intel Xeon), summing to 51 min.", "UppASD, classical Heisenberg Monte Carlo temperature scan with the model's ground state and spin waves (4 spins and 8 couplings per cell, supercells of some thousands of spins): 58 s on 16 vCPUs (AMD EPYC).", "Together these used 14 vCPU-hours."]}}